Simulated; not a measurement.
{"material": "perovskite NaTaO₃, as a (111) film at +2% biaxial strain", "wanted": "its permittivity, soft modes and gap, as a capacitor's dielectric", "series": ["perovskite NaTaO₃, as a (hkl) film at +2% biaxial strain: the film's plane changes", "perovskite ATaO₃, as a (111) film at +2% biaxial strain: A changes", "perovskite NaTaO₃, as a (111) film under biaxial strain: the strain changes"], "method": "Plane-wave PAW DFT in VASP 6.6.1 (a patched build, r10), at 0 K and without spin, in a neutral periodic cell, Na₄Ta₄O₁₂. It has a cutoff of 600 eV, mostly the GW potentials, a correction for Pulay stress, and 16 k-points, moved a quarter of a step off Γ. The learned potential PET-MAD searched for distortions from 33 shaken starts, and PBEsol relaxed its lowest 3 minima and went on from the lowest. Each functional relaxed the atoms and the lattice itself, and went on downhill wherever a vibration at Γ was unstable, alone or with a strain, whose stiffness was taken from the learned potential. So only distortions with this cell's period were tried. The film is a bulk cell with no surfaces, which can stretch and shear out of its plane. Its strain is counted from the stress-free cell's lattice in the same functional, made cubic at its own volume, and is positive in tension. Force constants are by central differences: along all 57 directions in PBEsol, and along the soft and polar ones (22 in r²SCAN+rVV10 and 21 in the LDA) in the others, with PBEsol's between the rest. Optical permittivities and Born charges are by perturbation theory, which VASP doesn't have for meta-GGAs. So each permittivity that is labelled r²SCAN+rVV10 has that functional's structure and forces, but PBEsol's optical part and Born charges on that structure. For fields of 1 MV/cm, the atoms are relaxed at fixed strain under the field's forces on their zero-field Born charges, with the symmetry that the field leaves. Gaps are on a finer mesh through Γ. A hybrid's is for the r²SCAN+rVV10 structure, as PBEsol's gap there plus the hybrid's change from it on a coarse mesh. The dielectric-dependent hybrid is PBE0 with its share of exact exchange set to 1 over PBEsol's mean optical permittivity there. In r²SCAN+rVV10 the force on an atom of Na has a numerical ripple as it crosses the real-space grid. That was measured by sliding the whole crystal rigidly, at one k-point, and taken off the force constants, though some of it remains in the structure and in the values in a field. ", "definitions": "Permittivities are relative and at fixed strain, for one domain with classical ions at 0 K, and have no part from moving walls, hopping defects or carriers. a, b and c are the conventional axes of the ideal perovskite structure, as this cell deforms them. Where it shears them, values along a, b and c are along the three perpendicular directions that lie nearest to them. A mean is a third of the trace. A numerical range is for every force constant being 0.1 eV/Å² stiffer or softer, and a permittivity is given as over a value where a direction that carries a dipole is too flat to resolve. The permittivity between two fields is the change in electric displacement over the change in field, each applied to the relaxed cell. An axis's soft mode is the lowest transverse vibration that gives at least a tenth of the ions' permittivity along it, or else the one that gives most. Where several give about a tenth, a slight change in the forces can change which that is. Even with no strain, a film's plane can split equal vibrations, and so their share. A negative frequency is an imaginary one. A polar distortion is one that allows a polarisation which the ions on their ideal sites wouldn't, and may be only a dopant's off-centring. Shifts are from the nearest ideal sites, less the anions' mean shift. Their polarisation has no part from the electrons, and includes that of the atoms that move around a dopant or vacancy, which isn't ferroelectricity. Space groups hold within 0.012 Å, and coordinations are Hoppe's effective ones. A cell's framework is the bonds of the cations on Ta's sites, up to 1.3 times each one's mean length. The cell counts as its phase while it keeps most of the ideal framework's bonds, gains few others, and keeps roughly its shape, so it may be tilted, distorted, or rebuilt around a dopant.", "known_errors": ["Against measurements, where the first method is judged by marks that were set beforehand. In these checks alone, a cell with any polar distortion counts as having a 1/ε of 0, since none of the measured crystals is ferroelectric.", "1/ε of titanates and KTaO₃ at room temperature, in r²SCAN+rVV10, PBEsol and the LDA: 5 values are off by a mean 46%, 61% and 32%, or with signs −43%, −61% and −12% (mark 20%). That misses. Scored again afterwards, with each polar cell's own permittivity: 5 values are off by a mean 36%, 42% and 32%, or with signs −33%, −41% and −12%.", "1/ε of rutile, titanates and BaZrO₃ under 50 K, in r²SCAN+rVV10, PBEsol and the LDA: 6 values are off by a mean 32%, 49% and 31%, or with signs −27%, −49% and −2.7% (mark 20%). That misses.", "1/ε between undoped oxides or their axes, in r²SCAN+rVV10, PBEsol and the LDA: 20 changes are off by 23%, 24% and 26% of their mean size (mark 50%); the sign is right in 20, 20 and 20 of 20 (mark 80%). That passes. Scored again afterwards, with each polar cell's own permittivity: 20 changes are off by 24%, 26% and 26% of their mean size; the sign is right in 20, 19 and 20 of 20.", "Whether a crystal, alloy or strained film is ferroelectric when cold, in r²SCAN+rVV10, PBEsol and the LDA: it's right in 17, 15 and 17 of 19 (mark 80%). That passes.", "Anatase's soft mode under strain, with no measurement on strained rutile, in r²SCAN+rVV10, PBEsol and the LDA: 3 changes are off by 113%, 121% and 62% of their mean size (mark 50%); the sign is right in 3, 3 and 3 of 3 (mark 100%). That misses.", "SrTiO₃'s permittivity between ±1 MV/cm at room temperature, from a fit that is probably extrapolated, and which of two directions in rutile a field lowers more, in r²SCAN+rVV10, PBEsol and the LDA: 1 value is off by 39%, 54% and 17%, or with signs 39%, 54% and 17% (mark 30%); the sign is right in 1, 1 and 1 of 1 (mark 100%). That misses.", "Undoped oxides' soft modes at room temperature, in r²SCAN+rVV10, PBEsol and the LDA: 11 values are off by a mean 17%, 27% and 15%, or with signs −14%, −27% and −9% (mark 15%). That misses.", "Lattice constants from rutile to RuO₂, IrO₂ and SnO₂, in r²SCAN+rVV10, PBEsol and the LDA: 6 changes are off by 10%, 17% and 16% of their mean size (mark 20%); the sign is right in 6, 6 and 6 of 6 (mark 100%). That passes.", "Undoped oxides' lattice constants at room temperature, in r²SCAN+rVV10, PBEsol and the LDA: 12 values are off by a mean 0.2%, 0.3% and 1.2%, or with signs −0.2%, −0.3% and −1.2% (mark 0.5%). That passes.", "Undoped oxides' optical permittivity, which for the first method is PBEsol's on its structure, in r²SCAN+rVV10, PBEsol and the LDA: 7 values are off by a mean 15%, 16% and 15%, or with signs 15%, 16% and 15% (mark 10%). That misses.", "Undoped oxides' gaps, mostly optical ones, in HSE06, the dielectric-dependent hybrid, r²SCAN+rVV10, PBEsol and the LDA: 18 values are off by a mean 8%, 6%, 29%, 42% and 40%, or with signs −2.6%, 3.0%, −29%, −42% and −40% (mark 10%); 11 changes are off by 38%, 20%, 38%, 48% and 43% of their mean size (mark 50%); the sign is right in 10, 11, 10, 9 and 10 of 11 (mark 80%). That passes.", "A ferroelectric cell's permittivity is that of one frozen domain. So a dopant or strain that makes it more polar can lower it here, and yet raise it at room temperature, by bringing the Curie point nearer. No such permittivity has a check against measurements.", "A finer k-mesh moved a soft mode's force constant by up to 0.1 eV/Å² in rutile, anatase and SrTiO₃, which is about 3% of a permittivity of 100, and 30% of one of 1,000. Equivalent axes can differ by as much. Four cases were repeated whole on finer meshes, which moved their gaps by under 1%.", "In the first 63 repeats in Quantum ESPRESSO, with other potentials, PBEsol's 1/ε differed by a median 3%. Soft crystals differed more: KTaO₃'s permittivity was about 330 here and 2,500 there, and BaO's 109 and 75.", "The learned potential slightly favours polar forms. Of the first 135 cells that were searched again from another seed, two ended lower, by 1 and 4 meV per formula unit. "], "doubts": ["Some of these results are doubtful; see the notes after them."], "static_permittivity_along_a_b_c": {"r²SCAN+rVV10": [200, 200, 306], "PBEsol": [473, 473, 750], "LDA": [160, 160, 234]}, "optical_permittivity_along_a_b_c": {"PBEsol on the r²SCAN+rVV10 structure": [5.31, 5.31, 5.32], "PBEsol": [5.3, 5.3, 5.32], "LDA": [5.34, 5.34, 5.35]}, "normal to the film": {"static_permittivity's_numerical_range": {"r²SCAN+rVV10": [154, 186], "PBEsol": [245, 386], "LDA": [133, 158]}}, "its_share_of_the_ions'_permittivity": {"r²SCAN+rVV10": [0.57, 0.57, 0.89], "PBEsol": [0.53, 0.53, 0.93], "LDA": [0.52, 0.52, 0.89]}, "the_cell's_lowest_and_highest_optical_vibration_per_cm": {"PBEsol": [45, 922]}, "gap_eV": {"r²SCAN+rVV10": 3.12, "PBEsol": 2.5, "LDA": 2.63, "HSE06": 4.11, "dielectric-dependent hybrid": 4.32}, "dielectric-dependent_hybrid's_share_of_exact_exchange": 0.188, "space_group": {"r²SCAN+rVV10": "P2_1/c", "PBEsol": "P2_1/c", "LDA": "P2_1/c"}, "a_b_c_A": {"r²SCAN+rVV10": [3.897, 3.897, 3.909], "PBEsol": [3.923, 3.923, 3.93], "LDA": [3.875, 3.875, 3.887]}, "angles_deg": {"r²SCAN+rVV10": [91.2, 91.2, 91.4], "PBEsol": [91.2, 91.2, 91.3], "LDA": [91.3, 91.3, 91.4]}, "volume_per_formula_unit_A3": {"r²SCAN+rVV10": 59.32, "PBEsol": 60.46, "LDA": 58.32}, "mean_polar_shift_of_Ta_along_a_b_c_A": {"r²SCAN+rVV10": [0.0, 0.0, 0.0], "PBEsol": [0.0, 0.0, 0.0], "LDA": [0.0, 0.0, 0.0]}, "mean_angle_at_the_anions_that_join_octahedra_deg": {"r²SCAN+rVV10": 157.8, "PBEsol": 161.1, "LDA": 157.3}, "as_a_film": {"normal_along_a_b_c": [0.58, 0.58, 0.58], "mean_stress_in_the_plane_GPa": {"r²SCAN+rVV10": 5.2, "PBEsol": 4.9, "LDA": 4.9}, "energy_over_the_stress-free_cell_meV_per_formula_unit": {"r²SCAN+rVV10": 35.4, "PBEsol": 33.8, "LDA": 32.4}}, "what_explains_them_in_r²SCAN+rVV10": {"by_element": {"Na": {"mean_bond_A": 2.576, "shortest_bond_A": 2.4, "coordination": 8.3, "largest_shift_A": 0.15, "mean_PBEsol_born_charge_along_a_b_c_e": [1.09, 1.09, 1.1]}, "Ta": {"mean_bond_A": 1.988, "shortest_bond_A": 1.984, "coordination": 6.0, "largest_shift_A": 0.0, "mean_PBEsol_born_charge_along_a_b_c_e": [8.39, 8.39, 8.41]}, "O": {"largest_shift_A": 0.39, "mean_PBEsol_born_charge_along_a_b_c_e": [-3.16, -3.16, -3.17]}}, "framework's_bonds": {"ideal": 24, "lost": 0, "new": 0}, "valence_edge": {"over_the_mean_potential_at_the_oxygen_cores_eV": 122.07, "elements'_shares": {"O": 0.99}}, "conduction_edge": {"over_the_mean_potential_at_the_oxygen_cores_eV": 125.19, "elements'_shares": {"Ta": 0.96}}}, "changes": {"from": "perovskite NaTaO₃, as a (111) film at 0% biaxial strain", "1000 over the static permittivity normal to the film": {"r²SCAN+rVV10": -3.0, "PBEsol": -3.3, "LDA": -2.5, "methods_agree_on_the_sign": "yes"}, "1000 over the mean static permittivity": {"r²SCAN+rVV10": -4.4, "PBEsol": -4.3, "LDA": -3.5, "methods_agree_on_the_sign": "yes"}, "the gap, in eV": {"r²SCAN+rVV10": -0.15, "PBEsol": -0.16, "LDA": -0.14, "HSE06": -0.15, "dielectric-dependent hybrid": -0.16, "methods_agree_on_the_sign": "yes"}}, "r²SCAN+rVV10_structure": {"cell_A": [[3.848, 3.848, -0.072], [3.945, -3.945, 0.0], [0.096, 0.096, -7.817]], "fractional_positions": {"Na": "0.9944 0.9737 0.4979; 0.0056 0.0263 0.0021; 0.5056 0.4737 0.5021; 0.4944 0.5263 0.9979", "Ta": "0.0000 0.5000 0.7500; 0.0000 0.5000 0.2500; 0.5000 0.0000 0.7500; 0.5000 0.0000 0.2500", "O": "0.0667 0.5131 0.4991; 0.9333 0.4869 0.0009; 0.2866 0.2860 0.7835; 0.4333 0.0131 0.5009; 0.2875 0.2850 0.2152; 0.5667 0.9869 0.9991; 0.2125 0.7850 0.7848; 0.2134 0.7860 0.2165; 0.7875 0.2150 0.7152; 0.7134 0.7140 0.7165; 0.7866 0.2140 0.2835; 0.7125 0.7150 0.2848"}}, "notes_on_the_results": {"doubts": ["In PBEsol a vibration that carries a dipole is so soft that the static permittivity normal to the film is uncertain by more than 20%."]}, "run_times": ["a search with the learned potential PET-MAD, 2 runs (20 atoms): 101 to 105 s each on 16 vCPUs (AMD EPYC).", "PBEsol relaxation in VASP, 7 runs (20 atoms): 74 to 317 s each on 16 vCPUs (AMD EPYC, Intel Xeon).", "PBEsol forces on displaced atoms in VASP, 5 runs (20 atoms): 364 to 472 s each on 16 vCPUs (AMD EPYC, Intel Xeon).", "r²SCAN+rVV10 relaxation in VASP, 2 runs (20 atoms): 1,005 to 1,388 s each on 16 vCPUs (AMD EPYC, Intel Xeon).", "PBEsol permittivity and Born charges by perturbation theory in VASP, 3 runs (20 atoms): 512 to 603 s each on 16 vCPUs (AMD EPYC).", "r²SCAN+rVV10 forces on displaced atoms in VASP, 7 runs (20 atoms): 590 to 1,134 s each on 16 vCPUs (AMD EPYC, Intel Xeon).", "r²SCAN+rVV10 forces on a crystal that slides across the grid in VASP, 5 runs (20 atoms): 260 to 480 s each on 16 vCPUs (AMD EPYC, Intel Xeon).", "r²SCAN+rVV10 relaxation under constant forces in VASP, 2 runs (20 atoms): 584 to 1,244 s each on 16 vCPUs (Intel Xeon).", "r²SCAN+rVV10 levels on a fine mesh in VASP (20 atoms): 237 s on 16 vCPUs (AMD EPYC).", "PBEsol relaxation under constant forces in VASP (20 atoms): 343 s on 16 vCPUs (AMD EPYC).", "PBEsol levels on a fine mesh in VASP, 3 runs (20 atoms): 127 to 185 s each on 16 vCPUs (AMD EPYC).", "LDA relaxation in VASP, 2 runs (20 atoms): 160 to 286 s each on 16 vCPUs (AMD EPYC).", "LDA forces on displaced atoms in VASP, 3 runs (20 atoms): 86 to 421 s each on 16 vCPUs (AMD EPYC, Intel Xeon).", "LDA permittivity and Born charges by perturbation theory in VASP (20 atoms): 458 s on 16 vCPUs (AMD EPYC).", "LDA relaxation under constant forces in VASP (20 atoms): 230 s on 16 vCPUs (AMD EPYC).", "LDA levels on a fine mesh in VASP (20 atoms): 185 s on 16 vCPUs (AMD EPYC).", "HSE06 single point in VASP, 2 runs (20 atoms): 523 to 663 s each on 32 vCPUs (AMD EPYC).", "dielectric-dependent hybrid single point in VASP (20 atoms): 296 s on 32 vCPUs (AMD EPYC)."]}